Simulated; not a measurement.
{"material": "amorphous La₅₃Zr₄₀Te₇ oxide", "nominal_atomic_percent": {"La": 19.38, "O": 63.44, "Te": 2.56, "Zr": 14.63}, "how_its_cells_were_made": "The learned potential PET-MAD-S 1.6 cooled 6 melts of about 101 atoms (starting temperature 3700 to 4400 K) at 82 to 270 K/ps, with its pressure corrected to DFT's, to 45% of their starting temperature, and then to 300 K in a few ps. VASP, in r²SCAN+rVV10 without spin, then relaxed each glass's atoms and volume at 0 K. Springs kept the hot anions from pairing. So fast a quench leaves more disorder than a real glass has, and the composition may really crystallise or unmix.", "cell": "Number 3 of 6. One cell's values scatter about the glass's.", "atoms_in_the_cell": {"La": 20, "O": 66, "Te": 3, "Zr": 15}, "structure": {"method": "A learned potential's quench, last relaxed in r²SCAN+rVV10 by our DFT code.", "cubic_cell_side_angstrom": 11.756, "positions_angstrom": {"La": [[1.06, 10.98, 1.98], [8.51, 7.79, 2.34], [4.17, 2.35, 8.14], [2.34, 8.09, 6.23], [6.99, 10.91, 2.97], [10.41, 1.67, 3.68], [1.17, 4.38, 7.05], [1.8, 1.05, 5.29], [4.3, 5.06, 5.39], [4.83, 2.28, 3.23], [4.86, 4.93, 0.5], [7.09, 1.4, 6.12], [7.48, 8.2, 5.88], [2.06, 6.25, 2.8], [8.93, 10.54, 8.06], [7.76, 4.66, 4.04], [3.17, 8.47, 11.69], [7.15, 8.87, 11.09], [8.48, 5.5, 11.17], [4.5, 0.34, 11.68]], "O": [[11.43, 2.56, 8.88], [6.18, 0.9, 1.55], [6.69, 3.27, 11.24], [4.71, 0.38, 7.16], [10.64, 0.44, 1.69], [5.66, 9.31, 4.5], [2.05, 4.78, 0.77], [8.36, 10.14, 1.14], [3.38, 4.21, 3.17], [0.16, 8.12, 4.93], [0.99, 7.27, 11.25], [4.03, 6.97, 1.58], [11.7, 2.43, 5.86], [2.42, 1.35, 3.05], [8.51, 9.63, 4.15], [8.44, 1.1, 11.41], [6.48, 6.7, 3.56], [1.57, 8.53, 1.81], [7.01, 9.15, 8.76], [9.62, 7.48, 0.21], [2.75, 10.6, 5.26], [9.64, 8.98, 6.49], [0.57, 8.36, 7.89], [6.8, 5.78, 6.29], [5.55, 0.38, 4.47], [9.05, 3.45, 9.79], [8.61, 1.16, 8.31], [4.29, 9.37, 7.27], [6.05, 0.49, 9.59], [9.31, 0.83, 5.72], [0.57, 11.63, 9.92], [8.93, 3.46, 6.6], [5.97, 3.27, 5.1], [10.17, 4.41, 3.92], [3.01, 10.68, 0.76], [10.63, 8.99, 2.67], [2.95, 5.98, 6.96], [3.33, 1.16, 9.89], [9.4, 3.29, 0.75], [11.26, 4.46, 11.32], [6.62, 6.63, 11.67], [11.42, 6.41, 2.42], [8.16, 2.02, 3.2], [0.39, 5.83, 8.94], [4.92, 9.83, 10.44], [6.81, 10.72, 6.73], [8.4, 6.03, 8.87], [11.67, 11.3, 4.28], [11.46, 9.99, 0.24], [9.11, 10.18, 10.27], [6.36, 3.81, 2.14], [8.72, 5.45, 1.93], [6.0, 9.12, 1.73], [1.31, 1.79, 0.16], [3.96, 2.6, 0.89], [3.6, 7.22, 4.39], [2.19, 3.69, 9.39], [3.47, 6.16, 10.62], [3.04, 3.07, 6.21], [11.18, 11.55, 7.4], [1.08, 5.48, 4.91], [9.05, 6.91, 4.51], [1.81, 1.01, 7.78], [6.5, 3.17, 8.26], [0.17, 3.17, 2.4], [10.77, 6.07, 6.79]], "Te": [[1.03, 11.07, 8.22], [10.96, 7.18, 8.34], [10.45, 2.77, 10.87]], "Zr": [[1.48, 1.84, 9.97], [10.6, 4.63, 1.95], [10.55, 9.62, 4.6], [7.41, 1.93, 9.81], [7.74, 4.7, 7.64], [5.49, 10.41, 8.55], [4.69, 10.69, 5.67], [10.99, 6.28, 4.74], [1.67, 5.44, 10.62], [9.73, 11.14, 0.19], [10.25, 1.94, 7.17], [5.08, 7.91, 3.06], [11.49, 8.12, 0.88], [7.52, 2.4, 1.26], [2.08, 2.9, 1.68]]}}, "density": {"method": "The volume that VASP's r²SCAN+rVV10 gave after the learned potential's quench.", "known_error": "It was 4% from the measured density (root mean square) in 45 oxide glasses and dense films.", "g_per_cm3": 5.71}, "thermal_conductivity": {"method": "Calculated by the harmonic theory of Allen and Feldman, in r²SCAN+rVV10 without spin, by our plane-wave PAW DFT code. That relaxed the cell's atoms again at its volume, to 0.003 eV/Å, and found its force constants by perturbation theory, at 500 eV and Γ. They were interpolated to 4×4×4 wavevectors, with the long-ranged forces of the Born charges. A mode's diffusivity sums its couplings to the others by the heat flux, and we gave that sum's delta function a Gaussian's standard deviation of 0.87 meV, which is four spacings of the lower half of the modes. The modes have Bose–Einstein statistics, and the structure is frozen at every temperature. Anharmonicity, the long free paths of sound waves, any electrons' heat and a film's interfaces are left out.", "known_error": "It usually reads low, and it failed its check on films. For about 55 bulk oxide glasses at room temperature, it gave a median 0.8 of the measured value, and 0.65 to 1.1 for eight in ten. About a quarter of those were measured as diffusivities, which we multiplied by our own heat capacities. For 19 oxide and nitride films the median was 0.8 too, but that range was 0.5 to 1.6, and it predicted the changes between one laboratory's films no better than assuming none. In–Zn and In–Ga–Zn oxides read 0.45 to 0.75, and no oxide of Hf or Zr could be checked. Other temperatures are nearly unchecked, and the cold values can be much lower still, as Si₃N₄'s was at 100 K.", "at_300_k_w_per_m_k": 0.694, "along_x_y_and_z_at_300_k_w_per_m_k": [0.72, 0.65, 0.712], "by_temperature_w_per_m_k": {"100 K": 0.378, "150 K": 0.506, "200 K": 0.594, "250 K": 0.654, "300 K": 0.694, "400 K": 0.742, "500 K": 0.768, "600 K": 0.783}}, "dielectric_response": {"method": "Perturbation theory in r²SCAN+rVV10 by our DFT code, on a shifted 2×2×2 mesh, with the ions' part from the harmonic modes at Γ. One soft mode can dominate that part in a cell.", "known_error": "These weren't themselves checked against measurements. In 356 oxide cells both constants were a median 2% above those of a method in VASP, whose static constant erred by about 25% against measured oxides. That one was 1.6 to 1.8 times too high for five of nine films with much La or Zr, and only 0.4 to 0.6 of the four highest measured constants, those of Nb₂O₅, SrTa₂O₆, LaLuO₃ and a bismuth borate.", "electronic_dielectric_constant": 4.26, "static_dielectric_constant": 23.7, "mean_born_charges_e": {"La": 4.15, "O": -2.54, "Te": 3.64, "Zr": 4.91}}, "notes_on_the_results": {"remarks": ["1 of the 6 melts showed Bragg peaks at first, and ended amorphous only when cooled again, faster."]}, "run_times": ["r²SCAN+rVV10 relaxation, perturbation theory with a field and Allen–Feldman sums in our DFT code (104 atoms): 894 s on 16 vCPUs (AMD EPYC)."]}